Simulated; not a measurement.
{"formula": "Au2CuSi", "space_group": "Imm2", "property": "optical response and colour of a metal", "method": {"name": "r²SCAN", "program": "dft", "known_error": "In our tests on 21 metals, its reflectance near 633 nm missed the measured one by 4 percentage points in the median, but by 19 to 28 in copper, TiN and AuAl₂, and in an earlier test by 38 in VN."}, "notes": ["The spectrum is that of independent particles, without local fields or spin–orbit coupling. The free electrons' damping isn't calculated, but taken as 0.1 eV. The transitions between bands are smeared by 0.1 eV, and their lifetimes, which would smooth peaks and dips, are left out.", "A reflectance is a flat surface's at normal incidence, and the colour is that of its mirror reflection in daylight. They and ε are means over polarisations. The film is free-standing and has that mean ε, and the sunlight is AM1.5G. The sphere is far smaller than the wavelength, and a value for a range is a mean over photon energy.", "r²SCAN puts the filled d bands of Au and Cu too high, so any transitions from them begin too low, in a true metal by some tenths of an eV.", "The lowest plasmon is taken as the first energy at which ε₁ rises through zero with an ε₂ under 2, or under 5 if that zero is sharp."], "values": {"unscreened_plasma_energy_of_free_electrons_eV": 5.25, "least_unscreened_plasma_energy_over_polarisations_eV": 4.42, "polarisation_of_plasmon_and_onset": "along a", "lowest_plasmon_eV": null, "interband_onset_eV": null, "reflectance_percent": {"450 nm": 60, "550 nm": 62, "633 nm": 62, "650 nm": 63}, "permittivity_at_633_nm": {"ε1": -3.3, "ε2": 24}, "interband_ε2": {"0.5 eV": 50, "0.75 eV": 52, "1 eV": 41, "1.25 eV": 27, "1.5 eV": 21, "2 eV": 23, "3 eV": 12, "5 eV": 5.8}, "plasmonic_quality_−ε1/ε2_at_633_nm": 0.14, "colour_CIELAB": {"L*": 83, "a*": -1, "b*": 2, "C*": 2}, "sunlight_absorbed_by_an_opaque_piece_percent": 35, "daylight_through_a_10_nm_film_percent": 20, "width_of_hyperbolic_range_eV": 0.0, "absorption_of_a_small_sphere_in_water_um2_per_um3": {"400 to 700 nm": 16, "700 to 1350 nm": 4.2}, "mean_interband_ε2_from_800_to_2500_nm": 38}, "structure": {"cell": {"a": 3.782, "b": 7.429, "c": 4.726}, "sites": [["Au", "4d", 0, 0.3082, 0], ["Cu", "2a", 0, 0, 0.2394], ["Si", "2a", 0, 0, 0.7439]], "relaxed_in": "r²SCAN", "starting_structure": "a calculated one from the Alexandria database"}, "ground_state": {"method": "r²SCAN", "program": "dft", "energy_above_hull_meV_per_atom": 55, "magnetic_order": "none"}, "notes_on_the_results": {"notes": ["The free electrons' plasma energy is 5.25 eV (6.4 along a, 4.4 along b and 4.7 along c). The plasmon is given for light polarised along a, where the crystal conducts best. That polarisation's ε₁ first rises through zero at 6.18 eV, but with an ε₂ of 3.8 that is too damped to count as a plasmon. With such a loss a zero counts only if its width is under a fifth of its energy, and this one's width is more than that energy. That polarisation has no plasmon up to 21 eV.", "Up to 8 eV, the mean ε₂ of the transitions between bands has a local peak of 51 at 0.7 eV. For light polarised along a, the ε₂ of the transitions between bands is already over 1 at 0.3 eV, the lowest energy that is looked at, so no onset is given.", "At 633 nm, by axis, ε is −12 + 14i along a, 5.9 + 32i along b and −3.5 + 25i along c. Depending on the polarisation, it reflects 69% along a, 58% along b and 60% along c, a contrast of 11 points.", "The absorption of a small sphere of it in water has no strong, clear peak between 0.5 and 5 eV, but rises to 79 μm² per μm³ by 5 eV. The sphere's plasmon needs ε₁ near −3.5 and a small ε₂.", "From 6.18 eV to 8 eV, the highest that is looked at, ε₁ is negative for one polarisation and positive for another, and that is the widest of several such stretches. But to count as hyperbolic it has to be larger in size than ε₂ in both, and no such range is 0.05 eV wide. Within that stretch it comes nearest at 6.96 eV, where ε is 0.67 + 3.7i along a, −1.5 + 4.6i along b and −0.32 + 4.0i along c."]}, "run_times": {"this_property": ["r²SCAN single point with independent-particle optics (4 atoms, 864 k-points, 53 bands, k·p interpolation between the k-points): 58 s on 4 vCPUs (AMD EPYC)."]}}